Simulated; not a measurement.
{"material": "Pt(111) on TiO₂(001) (anatase structure)", "family": "metal films on oxides and halides", "design": {"metal": "Pt(111)", "substrate": "anatase(001)"}, "interface": "Pt(111) on TiO₂(001) (anatase structure)", "metal_structure": "fcc", "model": "A clean film on a clean face, at 0 K. It is strained to a common cell with at least six of its atoms to a layer, and never to a smaller one or a multiple of that, even where the two lattices match, so it usually meets the face at many different sites. The work of adhesion is the work to part them, or twice the metal's surface energy if that is less. The contact angle follows from it by the Young–Dupré equation.", "method": "r²SCAN+rVV10 with PAW at 450 eV, in the DFT code. The learned potential PET-MAD searched for the face's reconstruction and the film's placing, and DFT relaxed the lowest that it found, with the ceramic's lower half held and the film's outer layers rigid. There is no dipole correction. Each material's crystal and surface energy, and an insulator's band edges, were calculated once beforehand, and aren't among this design's timed runs.", "check_against_measurements": {"summary": "The work of adhesion was compared with published wetting, mostly read at second hand (Harding 1970, Ogino 1973, Li 1992, Gladkikh 2015, and others). Nearly all is of liquid drops, whose works were divided by 0.78, the median ratio of the liquids' measured tensions to the calculated surface energies. On 46 pairs, changes were 0.73 J/m² off, against 0.84 for predicting none, but changes of substrate alone were no better than predicting none, and Fe, Co and Ni on silica came out about 1 J/m² too low. So the least change is supported only for a change of metal. A single contact angle, fitted to all pairs, does better, at 0.60. Pairs that reacted in the laboratory were left out, though some are allowed here, such as Ti on MgO. The angle was not scored, and the height and the barrier are unchecked. Three pairs that were found later, on Y₂O₃ and BaTiO₃, were missed by 0.4 to 0.6 J/m², and leave those figures nearly as they are. Only 16 of the listed crystals were compared, so the rest are unchecked, as are films of Sb, Bi and compounds.", "properties": {"work of adhesion": {"bar": "missed, with an error in a change of 0.73 J/m² where at most 0.45 was allowed, and 73% of signs right where 80% were needed", "least_change_taken_as_resolved": "0.8 J/m²"}}, "failed": {"a work of adhesion's change between two substrates": "an error in a change of 0.68 J/m², against a bar of 0.45 and 0.60 for predicting no change"}}, "warnings": ["A barrier below about 1 eV may be no barrier at all, since r²SCAN's Fermi level stops near its own conduction edge, which lies up to 0.8 eV below HSE06's.", "There is no Hubbard U, and no spin unless the metal is a magnet, so electrons that pass to the oxide's cations are poorly described."], "work_of_adhesion_J_per_m2": 1.24, "work_to_part_J_per_m2": 1.24, "work_to_part_before_sides_relax_J_per_m2": 1.64, "work_to_part_by_PET_MAD_J_per_m2": 0.89, "contact_angle_degrees": 114, "metal_surface_energy_J_per_m2": 2.1, "ceramic_surface_energy_mean_of_both_faces_J_per_m2": 1.35, "first_layer_above_highest_ceramic_atom_angstrom": 2.08, "first_layer_to_nearest_ceramic_atom": {"Pt–O": {"least_angstrom": 2.08, "mean_angstrom": 2.66}, "Pt–Ti": {"least_angstrom": 2.61, "mean_angstrom": 3.01}}, "area_angstrom2": 85.5, "film_principal_strains": [0.0519, -0.0627], "angle_as_laid_between_film_shortest_in_plane_bond_and_face_shortest_repeat_degrees": 6.3, "k_mesh": [4, 2, 1], "electron_barrier_with_HSE06_edges_eV": 0.85, "ceramic_HSE06_gap_on_its_mesh_eV": 3.67, "barrier_range_over_the_middle_atoms_eV": 0.32, "barrier_definition": "The bulk's HSE06 conduction edge, lined up on the electrostatic potential at the slab's middle atoms, less the slab's r²SCAN+rVV10 Fermi level. The range is the span of those atoms' line-ups. That span is between single sites of a thin, relaxed slab, and isn't the mean's error. In 101 test designs the innermost atoms alone moved the mean by at most about 0.25 eV.", "bulk_HSE06_and_r2SCAN_edges_seconds_on_16_CPUs": 140, "structure_relaxed_by_PET_MAD": {"cell_angstrom": [[-7.551, 0.0, 0.0], [-3.776, -11.327, 0.0], [0.0, 0.0, 28.149]], "elements": ["O", "O", "O", "O", "O", "O", "Ti", "Ti", "Ti", "Ti", "Ti", "Ti", "O", "O", "O", "O", "O", "O", "O", "O", "O", "O", "O", "O", "Ti", "Ti", "Ti", "Ti", "Ti", "Ti", "O", "O", "O", "O", "O", "O", "O", "O", "O", "O", "O", "O", "Ti", "Ti", "Ti", "Ti", "Ti", "Ti", "O", "O", "O", "O", "O", "O", "O", "O", "O", "O", "O", "O", "Ti", "Ti", "Ti", "Ti", "Ti", "Ti", "O", "O", "O", "O", "O", "O", "Pt", "Pt", "Pt", "Pt", "Pt", "Pt", "Pt", "Pt", "Pt", "Pt", "Pt", "Pt", "Pt", "Pt", "Pt", "Pt", "Pt", "Pt", "Pt", "Pt", "Pt", "Pt", "Pt", "Pt", "Pt", "Pt", "Pt", "Pt", "Pt", "Pt", "Pt", "Pt", "Pt", "Pt", "Pt", "Pt", "Pt", "Pt", "Pt", "Pt", "Pt", "Pt", "Pt", "Pt", "Pt", "Pt", "Pt", "Pt", "Pt", "Pt", "Pt", "Pt"], "positions_angstrom": [[-7.55, -5.865, 5.5], [-7.55, -2.09, 5.5], [-3.775, -5.865, 5.5], [-3.775, -2.09, 5.5], [-7.55, -9.641, 5.5], [-3.775, -9.641, 5.5], [-7.551, -7.514, 6.056], [-7.551, -3.739, 6.056], [-3.775, -7.514, 6.056], [-3.775, -3.739, 6.056], [-7.551, -11.29, 6.056], [-3.775, -11.29, 6.056], [-5.663, -7.745, 6.418], [-5.663, -3.97, 6.418], [-9.439, -7.745, 6.418], [-1.887, -3.97, 6.418], [-1.887, -0.194, 6.418], [-5.663, -0.194, 6.418], [-7.551, -7.46, 7.98], [-7.551, -3.684, 7.98], [-3.775, -7.46, 7.98], [-3.775, -3.684, 7.98], [-7.551, -11.235, 7.98], [-3.775, -11.235, 7.98], [-5.662, -7.584, 8.373], [-5.662, -3.809, 8.373], [-9.438, -7.584, 8.373], [-1.887, -3.809, 8.373], [-1.887, -0.033, 8.373], [-5.662, -0.033, 8.373], [-5.664, -5.664, 8.784], [-5.664, -1.888, 8.784], [-1.888, -5.664, 8.784], [-1.888, -1.888, 8.784], [-5.664, -9.439, 8.784], [-9.439, -9.439, 8.784], [-5.624, -7.565, 10.366], [-5.67, -3.777, 10.375], [-9.431, -7.565, 10.381], [-1.842, -3.782, 10.352], [-1.889, -0.01, 10.38], [-5.642, -0.003, 10.358], [-5.61, -5.675, 10.759], [-5.678, -1.89, 10.761], [-9.413, -5.666, 10.752], [-1.864, -1.904, 10.764], [-5.664, -9.445, 10.777], [-9.407, -9.455, 10.778], [-7.524, -5.7, 11.166], [-7.547, -1.883, 11.208], [-3.734, -5.641, 11.151], [-3.772, -1.919, 11.154], [-7.542, -9.443, 11.219], [-3.761, -9.487, 11.205], [-5.613, -5.695, 12.69], [-5.667, -1.742, 12.718], [-9.402, -5.526, 12.735], [-1.881, -2.031, 12.718], [-5.669, -9.369, 12.74], [-9.411, -9.535, 12.775], [-7.508, -5.642, 13.098], [-7.557, -1.882, 13.193], [-3.733, -5.732, 13.139], [-3.786, -1.927, 13.081], [-7.53, -9.474, 13.232], [-3.771, -9.398, 13.134], [-7.51, -7.471, 13.669], [-7.295, -3.788, 13.63], [-3.661, -7.552, 13.337], [-3.898, -3.724, 13.609], [-3.651, -0.04, 13.625], [-7.792, -0.01, 13.622], [-11.5, -3.331, 15.644], [-8.883, -2.443, 15.797], [-13.738, -1.59, 15.785], [-11.084, -0.667, 15.621], [-11.892, -5.941, 15.793], [-9.296, -5.059, 15.843], [-14.251, -4.177, 15.607], [-12.217, -8.541, 15.862], [-9.668, -7.658, 15.929], [-14.533, -6.829, 15.612], [-12.143, -11.189, 15.621], [-17.223, -10.291, 15.863], [-14.748, -9.399, 15.894], [-13.307, -2.991, 18.07], [-10.726, -2.078, 17.938], [-8.049, -1.225, 18.096], [-12.928, -0.383, 18.137], [-13.712, -5.57, 17.883], [-11.056, -4.678, 18.118], [-8.392, -3.826, 18.145], [-13.887, -8.18, 18.153], [-11.321, -7.308, 18.174], [-16.251, -6.443, 18.15], [-14.065, -10.838, 18.085], [-11.51, -9.956, 18.075], [-16.464, -9.082, 18.157], [-14.981, -2.634, 20.383], [-12.367, -1.763, 20.383], [-9.753, -0.892, 20.383], [-7.139, -0.021, 20.383], [-15.272, -5.248, 20.383], [-12.658, -4.377, 20.383], [-10.044, -3.506, 20.383], [-15.562, -7.862, 20.383], [-12.948, -6.991, 20.383], [-10.334, -6.12, 20.383], [-15.852, -10.476, 20.383], [-13.238, -9.605, 20.383], [-10.624, -8.734, 20.383], [-11.69, -3.215, 22.649], [-9.076, -2.344, 22.649], [-14.013, -1.473, 22.649], [-11.399, -0.602, 22.649], [-11.98, -5.829, 22.649], [-9.366, -4.958, 22.649], [-14.303, -4.087, 22.649], [-12.27, -8.443, 22.649], [-9.656, -7.572, 22.649], [-14.594, -6.701, 22.649], [-12.561, -11.057, 22.649], [-17.498, -10.186, 22.649], [-14.884, -9.314, 22.649]]}, "structure_relaxed_by_DFT": {"cell_angstrom": [[-7.551, 0.0, 0.0], [-3.776, -11.327, 0.0], [0.0, 0.0, 28.149]], "elements": ["O", "O", "O", "O", "O", "O", "Ti", "Ti", "Ti", "Ti", "Ti", "Ti", "O", "O", "O", "O", "O", "O", "O", "O", "O", "O", "O", "O", "Ti", "Ti", "Ti", "Ti", "Ti", "Ti", "O", "O", "O", "O", "O", "O", "O", "O", "O", "O", "O", "O", "Ti", "Ti", "Ti", "Ti", "Ti", "Ti", "O", "O", "O", "O", "O", "O", "O", "O", "O", "O", "O", "O", "Ti", "Ti", "Ti", "Ti", "Ti", "Ti", "O", "O", "O", "O", "O", "O", "Pt", "Pt", "Pt", "Pt", "Pt", "Pt", "Pt", "Pt", "Pt", "Pt", "Pt", "Pt", "Pt", "Pt", "Pt", "Pt", "Pt", "Pt", "Pt", "Pt", "Pt", "Pt", "Pt", "Pt", "Pt", "Pt", "Pt", "Pt", "Pt", "Pt", "Pt", "Pt", "Pt", "Pt", "Pt", "Pt", "Pt", "Pt", "Pt", "Pt", "Pt", "Pt", "Pt", "Pt", "Pt", "Pt", "Pt", "Pt", "Pt", "Pt", "Pt", "Pt"], "positions_angstrom": [[-7.55, -5.865, 5.5], [-7.55, -2.09, 5.5], [-3.775, -5.865, 5.5], [-3.775, -2.09, 5.5], [-7.55, -9.641, 5.5], [-3.775, -9.641, 5.5], [-7.551, -7.514, 6.056], [-7.551, -3.739, 6.056], [-3.775, -7.514, 6.056], [-3.775, -3.739, 6.056], [-7.551, -11.29, 6.056], [-3.775, -11.29, 6.056], [-5.663, -7.745, 6.418], [-5.663, -3.97, 6.418], [-9.439, -7.745, 6.418], [-1.887, -3.97, 6.418], [-1.887, -0.194, 6.418], [-5.663, -0.194, 6.418], [-7.551, -7.46, 7.98], [-7.551, -3.684, 7.98], [-3.775, -7.46, 7.98], [-3.775, -3.684, 7.98], [-7.551, -11.235, 7.98], [-3.775, -11.235, 7.98], [-5.662, -7.584, 8.373], [-5.662, -3.809, 8.373], [-9.438, -7.584, 8.373], [-1.887, -3.809, 8.373], [-1.887, -0.033, 8.373], [-5.662, -0.033, 8.373], [-5.664, -5.664, 8.784], [-5.664, -1.888, 8.784], [-1.888, -5.664, 8.784], [-1.888, -1.888, 8.784], [-5.664, -9.439, 8.784], [-9.439, -9.439, 8.784], [-5.62, -7.563, 10.359], [-5.682, -3.776, 10.37], [-9.446, -7.562, 10.377], [-1.836, -3.782, 10.345], [-1.901, -0.009, 10.373], [-5.635, -0.004, 10.35], [-5.61, -5.673, 10.769], [-5.689, -1.888, 10.768], [-9.436, -5.665, 10.762], [-1.861, -1.902, 10.767], [-5.675, -9.444, 10.787], [-9.409, -9.455, 10.784], [-7.534, -5.694, 11.176], [-7.551, -1.863, 11.206], [-3.745, -5.617, 11.159], [-3.774, -1.917, 11.159], [-7.548, -9.424, 11.21], [-3.762, -9.5, 11.208], [-5.621, -5.722, 12.7], [-5.675, -1.759, 12.719], [-9.419, -5.54, 12.747], [-1.879, -2.061, 12.72], [-5.677, -9.38, 12.743], [-9.408, -9.563, 12.781], [-7.529, -5.638, 13.088], [-7.557, -1.868, 13.206], [-3.757, -5.732, 13.18], [-3.778, -1.926, 13.068], [-7.522, -9.462, 13.251], [-3.758, -9.405, 13.132], [-7.532, -7.485, 13.654], [-7.32, -3.814, 13.617], [-3.653, -7.575, 13.333], [-3.905, -3.724, 13.618], [-3.668, -0.076, 13.623], [-7.811, -0.017, 13.609], [-11.553, -3.356, 15.66], [-8.917, -2.453, 15.748], [-13.811, -1.593, 15.738], [-11.135, -0.701, 15.627], [-11.939, -5.959, 15.738], [-9.363, -5.067, 15.817], [-14.309, -4.185, 15.621], [-12.258, -8.565, 15.836], [-9.713, -7.678, 15.884], [-14.563, -6.839, 15.592], [-12.169, -11.206, 15.648], [-17.236, -10.304, 15.79], [-14.768, -9.42, 15.845], [-13.327, -3.001, 18.016], [-10.726, -2.088, 17.939], [-8.037, -1.227, 18.043], [-12.932, -0.376, 18.061], [-13.722, -5.591, 17.868], [-11.068, -4.691, 18.076], [-8.412, -3.829, 18.084], [-13.906, -8.185, 18.088], [-11.336, -7.31, 18.111], [-16.265, -6.448, 18.081], [-14.073, -10.84, 18.033], [-11.515, -9.954, 18.03], [-16.482, -9.075, 18.091], [-14.959, -2.624, 20.311], [-12.345, -1.753, 20.311], [-9.731, -0.882, 20.311], [-7.117, -0.011, 20.311], [-15.249, -5.238, 20.311], [-12.635, -4.367, 20.311], [-10.021, -3.496, 20.311], [-15.539, -7.852, 20.311], [-12.926, -6.981, 20.311], [-10.312, -6.11, 20.311], [-15.83, -10.466, 20.311], [-13.216, -9.595, 20.311], [-10.602, -8.724, 20.311], [-11.667, -3.205, 22.578], [-9.053, -2.334, 22.578], [-13.99, -1.463, 22.578], [-11.376, -0.592, 22.578], [-11.957, -5.819, 22.578], [-9.344, -4.948, 22.578], [-14.281, -4.077, 22.578], [-12.248, -8.433, 22.578], [-9.634, -7.562, 22.578], [-14.571, -6.691, 22.578], [-12.538, -11.047, 22.578], [-17.476, -10.176, 22.578], [-14.862, -9.304, 22.578]]}, "run_times": ["search of a film's placings with PET-MAD (124 atoms): 80 s on 16 vCPUs (AMD EPYC).", "r²SCAN+rVV10 relaxation of a slab, 5 runs (52 to 124 atoms): 38 to 692 s each on 16 vCPUs (AMD EPYC, Intel Xeon).", "r²SCAN+rVV10 levels of a slab (124 atoms): 90 s on 16 vCPUs (AMD EPYC)."]}